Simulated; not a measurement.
{"formula": "NiRh7", "space_group": "Fm-3m", "property": "magnetic moments under pressure", "method": {"name": "r²SCAN, from cells of slightly less and more volume with the shape and atoms relaxed, at 0 K", "program": "dft", "known_error": "In our tests of r²SCAN on three strongly magnetic metals, the net moment's fall with pressure was within 12% of the measured one in two of them, but three times too small in YFe₂, and in 29 crystals whose d ln m/d ln V was 1 or more, another meta-GGA found no magnetic order in half, and typically differed by a factor of two in the rest."}, "notes": ["The remaining notes are on the crystal's structure and ground state.", "r²SCAN can give a metal moments that are too large, or that the real one lacks, and can choose the wrong order."], "structure": {"cell": {"a": 7.553}, "sites": [["Ni", "4a", 0, 0, 0], ["Rh", "4b", 0.5, 0.5, 0.5], ["Rh", "24d", 0, 0.25, 0.25]], "relaxed_in": "r²SCAN", "starting_structure": "a calculated one from the Alexandria database"}, "values": {"log_moment_slope_with_log_volume": 2.3, "hydrostatic_bulk_modulus_GPa": 265}, "ground_state": {"method": "r²SCAN", "program": "dft", "energy_above_hull_meV_per_atom": 18, "magnetic_order": "ferromagnetic"}, "notes_on_the_results": {"notes": ["With 2% less and more volume (steps of 0.02 in ln V), and the shape and atoms relaxed, in the same magnetic order, the pressure changes by +5.58 and −5.03 GPa, which is a bulk modulus of 265 GPa.", "The integral of the spin density's size, which is 0.44 μB per atom, changes by −4.32% when squeezed and by +4.88% when stretched, so d ln m/d ln V is 2.30. The net moment changes by −0.137 and +0.154 μB per formula unit."]}, "run_times": {"this_property": ["r²SCAN relaxation in a fixed cell, 3 runs (8 atoms, 9×9×9 k-mesh, spin-polarised, 1 step): 7 to 9 s each on 16 vCPUs (AMD EPYC), summing to 25 s."]}}